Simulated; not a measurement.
{"material": "amorphous SiO₂/largely crystalline HfO₂ with an oxide layer of 75% Ta and 25% Zr", "family": "dipole layers between amorphous silica and largely crystalline hafnia", "design": {"dopant": "Zr", "codopant": "Ta", "share": 75}, "added_cations_1e14_per_cm2": {"Ta": 5.44, "Zr": 1.81}, "method": "Learned potentials made this structure. NEP89 quenched the two films, and PET-MAD relaxed them, and then, with every mass set to 25 u, melted the middle of the stack at 5000 K, held it at 3200 K for 4.5 ps, cooled it to 1400 K in 9 ps and then to 100 K, and relaxed it. r²SCAN at 500 eV (PAW, Γ point, dipole correction) then relaxed it for up to 12 steps, towards 0.12 eV/Å. Atoms tagged 0 stayed where the potentials put them, and those tagged 2 moved as one body. The undoped stacks' and crystalline oxides' values were calculated beforehand in the DFT code, with the same PAW files. A threshold shift is the vacuum step of a blank, which is the same stack with a layer of HfO₂, less this stack's.", "check_against_measurements": "This method missed its check: for six elements, differences between mean shifts were 0.32 V off, where 0.25 was allowed and predicting no change gives 0.44. That supports a large change's direction, and not its size. The other quantities are unchecked. No measured shift was compared for Zr.", "limits": "There is no silicon channel, gate metal or fixed charge, and the layer was put at the interface by hand. The potentials have no explicit long-range electrostatics. PET-MAD's energies favour large dipoles more than r²SCAN's do, so it probably exaggerates differences between layers. The slab's free faces can set its gap. The melt's height is fixed by an assumed volume for each oxide, which the added thickness mostly repeats.", "note": "This is one small glass. Its step scatters from glass to glass by 0.6 to 1.2 V, depending on the layer, so only the mean of many is a prediction. A state's shares are as the DFT code divides it among the atoms, and another division would give other shares.", "zero_of_the_shifts": "The blank only adds HfO₂ to HfO₂, which should shift nothing, yet its vacuum step lies 0.26 ± 0.05 V from that of the stack with no layer, for an unknown cause. So the zero of these shifts is unsure by about that much, and those from the blank were mostly more negative than the measured ones. This layer's mean shift is negative from the blank and positive from the stack with no layer, so the calculation doesn't show which way it moves a threshold.", "threshold_shift_of_all_cells_V": {"mean": -0.092, "standard_error": 0.071, "cells": 126, "mean_from_the_stack_with_no_layer": 0.18}, "r2SCAN": {"vacuum_step_hafnia_less_silica_eV": -1.706, "slab_gap_eV": 3.952, "highest_filled_state_shares": {"O": 0.95, "Si": 0.0, "Hf": 0.05, "Ta": 0.0, "Zr": 0.0}, "lowest_empty_state_shares": {"O": 0.35, "Si": 0.01, "Hf": 0.05, "Ta": 0.58, "Zr": 0.01}, "threshold_shift_V": 0.01, "largest_force_left_eV_per_angstrom": 0.097, "dopants": {"Ta": {"effective_coordination_number": 4.68, "oxygen_bond_angstrom": 1.919, "share_of_its_oxygens_on_Si": 0.27, "share_of_its_oxygens_on_Hf": 0.58}, "Zr": {"effective_coordination_number": 5.35, "oxygen_bond_angstrom": 2.094, "share_of_its_oxygens_on_Si": 0.42, "share_of_its_oxygens_on_Hf": 0.33}}, "Si_O_Si_bridges": 41, "oxygens_on_one_Si": 14, "O_O_bonds": 0}, "structure_from_the_learned_potentials": {"cell_angstrom": [10.5, 10.5, 30.0], "elements": "O O O O O Si Si O O O O O O O Si O O Si O O O Si Si Si Si O O Si O O O Si O Si O O O O O O O Si O O O Si O Si O O Si Si O O Si O Si O O Si Si O O O Si O Si O O Si O Si O O O O Hf Hf O Hf Hf O O O O O O O O Hf O O Hf Hf O Hf O Hf Hf O O O Hf O Hf Hf O Hf O Hf O O O O Hf O Hf Hf O Hf O Hf O Hf O O O O O O O O O O O O O O O Hf Hf Hf O O O Ta O O O Ta O Zr O O O Zr O O O Ta Ta O O Ta O O O O O Ta O", "tags": "000100001100000111100001011101001111100100100110101111101101001110011110211212212211111222212122211111211222112122121222111211122212112221212112111111111111111111111111111", "positions_angstrom": [[8.595, 2.858, 5.48], [7.49, 2.323, 7.79], [4.572, 2.184, 8.075], [1.914, 5.96, 12.291], [8.938, 7.068, 8.732], [7.246, 3.088, 6.381], [4.482, 1.883, 6.486], [7.182, 4.684, 6.664], [7.824, 3.73, 12.687], [3.843, 8.47, 10.74], [0.291, 10.341, 8.145], [3.583, 8.041, 6.028], [9.866, 8.601, 6.439], [5.073, 6.066, 6.593], [10.054, 2.414, 6.082], [10.168, 4.529, 11.82], [3.836, 4.212, 12.573], [4.567, 1.91, 9.66], [3.193, 2.412, 10.454], [5.875, 2.416, 5.802], [7.478, 7.368, 6.63], [3.532, 6.531, 6.632], [8.811, 2.454, 8.713], [2.751, 9.319, 11.894], [6.568, 6.095, 7.167], [8.666, 3.517, 9.918], [4.806, 0.304, 9.752], [3.998, 3.736, 11.033], [2.935, 6.519, 8.153], [3.533, 4.977, 10.105], [10.207, 0.818, 5.744], [3.209, 9.513, 6.616], [8.103, 6.019, 13.83], [1.463, 5.992, 15.6], [10.13, 7.096, 11.589], [3.255, 0.572, 15.978], [8.975, 1.122, 9.591], [2.65, 5.409, 5.819], [6.499, 6.269, 8.788], [5.441, 3.047, 10.51], [4.184, 0.282, 6.241], [2.167, 3.931, 6.36], [1.0, 5.685, 9.853], [8.343, 9.506, 8.257], [10.048, 2.59, 7.693], [7.617, 6.819, 9.834], [6.131, 4.455, 14.837], [9.527, 10.202, 9.155], [7.94, 5.678, 10.912], [0.786, 3.398, 5.656], [0.572, 5.812, 11.415], [2.168, 9.93, 15.777], [9.905, 9.459, 10.551], [2.387, 10.335, 10.644], [3.302, 5.7, 13.094], [2.064, 4.099, 7.994], [3.577, 9.739, 9.695], [1.145, 10.377, 14.573], [1.741, 9.798, 6.02], [8.619, 4.297, 11.341], [8.673, 8.107, 7.463], [3.147, 9.31, 8.218], [2.788, 5.748, 14.666], [4.503, 6.744, 12.867], [10.234, 8.667, 11.931], [3.262, 2.797, 5.955], [2.335, 5.307, 9.065], [9.235, 8.965, 13.186], [1.311, 8.815, 12.379], [7.611, 4.528, 14.114], [6.873, 7.94, 10.759], [0.245, 10.005, 6.555], [4.003, 2.719, 24.453], [2.641, 2.732, 20.708], [10.05, 5.586, 17.869], [1.561, 2.718, 24.514], [8.957, 1.025, 20.413], [2.71, 4.468, 24.088], [9.211, 7.968, 22.499], [1.249, 9.822, 19.132], [0.122, 6.217, 22.989], [9.251, 9.723, 24.449], [7.843, 2.824, 20.63], [4.956, 6.149, 20.897], [3.031, 8.512, 18.478], [10.46, 6.016, 20.631], [5.196, 9.766, 20.75], [9.251, 2.722, 24.452], [6.809, 2.72, 24.506], [2.71, 0.968, 24.087], [6.49, 0.97, 22.688], [7.946, 8.392, 18.653], [7.956, 4.469, 24.08], [3.678, 4.539, 20.314], [1.561, 9.716, 24.512], [0.124, 2.72, 22.983], [9.213, 0.976, 22.496], [1.116, 2.545, 19.34], [3.764, 0.992, 20.372], [7.882, 9.758, 20.7], [5.078, 6.287, 16.897], [10.431, 9.701, 20.864], [2.71, 7.966, 24.089], [5.137, 2.73, 20.789], [8.733, 7.491, 14.955], [5.372, 6.22, 22.979], [6.486, 4.47, 22.689], [7.957, 7.969, 24.081], [1.024, 9.908, 16.958], [6.398, 2.782, 19.165], [3.963, 0.97, 22.502], [5.433, 7.825, 18.926], [6.81, 6.22, 24.505], [4.003, 9.722, 24.459], [9.124, 8.086, 20.351], [3.962, 7.974, 22.502], [3.946, 7.95, 20.409], [7.96, 0.97, 24.079], [1.238, 0.969, 22.698], [0.126, 9.717, 22.982], [2.609, 6.428, 20.094], [8.94, 4.515, 20.246], [10.394, 0.846, 19.025], [5.372, 2.72, 22.98], [10.384, 2.727, 20.917], [8.811, 9.524, 15.776], [1.855, 4.395, 18.952], [1.236, 4.47, 22.702], [1.563, 6.217, 24.52], [4.006, 6.22, 24.456], [0.255, 8.001, 18.984], [6.811, 9.72, 24.507], [6.838, 8.447, 14.128], [2.663, 9.703, 20.628], [9.208, 4.476, 22.497], [3.959, 4.474, 22.499], [9.251, 6.219, 24.461], [7.969, 6.378, 20.235], [1.238, 7.964, 22.7], [6.512, 9.793, 19.155], [5.372, 9.721, 22.983], [7.039, 6.57, 18.329], [6.596, 10.296, 12.332], [6.488, 7.971, 22.69], [0.872, 4.459, 15.869], [7.494, 10.247, 13.89], [8.543, 3.97, 15.389], [2.032, 6.46, 17.094], [3.899, 9.527, 12.973], [4.204, 8.011, 17.109], [0.205, 6.898, 15.135], [5.039, 1.097, 16.495], [5.382, 9.481, 17.038], [6.324, 0.686, 15.045], [4.76, 4.185, 18.604], [5.588, 8.376, 12.293], [2.4, 1.044, 18.841], [9.041, 1.031, 14.116], [9.775, 3.358, 18.623], [9.826, 3.894, 16.73], [1.066, 6.229, 18.816], [7.862, 6.729, 16.561], [5.08, 1.023, 18.702], [10.072, 0.391, 15.511], [7.558, 1.02, 18.862], [7.425, 4.553, 18.682], [3.931, 3.089, 16.054], [3.041, 8.539, 15.701], [10.242, 2.033, 16.468], [5.192, 4.245, 16.511], [6.297, 2.782, 17.027]]}, "structure_after_r2SCAN": {"cell_angstrom": [10.5, 10.5, 30.0], "elements": "O O O O O Si Si O O O O O O O Si O O Si O O O Si Si Si Si O O Si O O O Si O Si O O O O O O O Si O O O Si O Si O O Si Si O O Si O Si O O Si Si O O O Si O Si O O Si O Si O O O O Hf Hf O Hf Hf O O O O O O O O Hf O O Hf Hf O Hf O Hf Hf O O O Hf O Hf Hf O Hf O Hf O O O O Hf O Hf Hf O Hf O Hf O Hf O O O O O O O O O O O O O O O Hf Hf Hf O O O Ta O O O Ta O Zr O O O Zr O O O Ta Ta O O Ta O O O O O Ta O", "tags": "000100001100000111100001011101001111100100100110101111101101001110011110211212212211111222212122211111211222112122121222111211122212112221212112111111111111111111111111111", "positions_angstrom": [[8.595, 2.858, 5.48], [7.49, 2.323, 7.79], [4.572, 2.184, 8.075], [2.019, 5.888, 12.25], [8.938, 7.068, 8.732], [7.246, 3.088, 6.381], [4.482, 1.883, 6.486], [7.182, 4.684, 6.664], [7.901, 3.693, 12.582], [3.948, 8.492, 10.676], [0.291, 10.341, 8.145], [3.583, 8.041, 6.028], [9.866, 8.601, 6.439], [5.073, 6.066, 6.593], [10.054, 2.414, 6.082], [10.245, 4.491, 11.785], [4.016, 4.209, 12.507], [4.667, 1.895, 9.64], [3.313, 2.373, 10.474], [5.875, 2.416, 5.802], [7.478, 7.368, 6.63], [3.532, 6.531, 6.632], [8.811, 2.454, 8.713], [2.888, 9.329, 11.821], [6.568, 6.095, 7.167], [8.719, 3.558, 9.858], [4.933, 0.29, 9.7], [4.109, 3.724, 10.972], [2.935, 6.519, 8.153], [3.546, 4.946, 10.08], [10.207, 0.818, 5.744], [3.209, 9.513, 6.616], [8.329, 6.009, 13.677], [1.656, 6.02, 15.395], [10.212, 7.052, 11.602], [3.553, 0.552, 15.641], [8.971, 1.12, 9.606], [2.65, 5.409, 5.819], [6.499, 6.269, 8.788], [5.55, 3.068, 10.42], [4.184, 0.282, 6.241], [2.167, 3.931, 6.36], [1.011, 5.704, 9.839], [8.343, 9.506, 8.257], [10.048, 2.59, 7.693], [7.647, 6.804, 9.803], [6.268, 4.533, 14.618], [9.527, 10.202, 9.155], [8.004, 5.688, 10.889], [0.786, 3.398, 5.656], [0.654, 5.772, 11.413], [2.475, 9.912, 15.434], [9.99, 9.423, 10.494], [2.515, 10.382, 10.619], [3.465, 5.689, 12.972], [2.064, 4.099, 7.994], [3.674, 9.762, 9.646], [1.429, 10.373, 14.258], [1.741, 9.798, 6.02], [8.698, 4.303, 11.281], [8.673, 8.107, 7.463], [3.147, 9.31, 8.218], [3.026, 5.745, 14.551], [4.631, 6.762, 12.715], [10.396, 8.626, 11.83], [3.262, 2.797, 5.955], [2.335, 5.307, 9.065], [9.431, 8.978, 13.084], [1.476, 8.714, 12.235], [7.764, 4.544, 13.972], [6.96, 7.966, 10.704], [0.245, 10.005, 6.555], [4.408, 2.698, 24.111], [3.017, 2.695, 20.372], [10.302, 5.506, 17.761], [1.966, 2.697, 24.171], [9.354, 1.042, 20.065], [3.115, 4.447, 23.746], [9.616, 7.946, 22.157], [1.621, 9.785, 18.794], [0.527, 6.196, 22.647], [9.656, 9.702, 24.107], [8.228, 2.825, 20.317], [5.353, 6.135, 20.54], [3.392, 8.51, 18.157], [10.858, 5.986, 20.383], [5.579, 9.759, 20.42], [9.656, 2.701, 24.11], [7.214, 2.699, 24.164], [3.114, 0.946, 23.745], [6.895, 0.949, 22.346], [8.289, 8.372, 18.354], [8.361, 4.448, 23.738], [4.019, 4.536, 20.026], [1.966, 9.695, 24.17], [0.529, 2.698, 22.641], [9.618, 0.955, 22.153], [1.51, 2.508, 18.989], [4.136, 0.967, 20.052], [8.259, 9.779, 20.368], [5.367, 6.297, 16.666], [10.808, 9.698, 20.528], [3.115, 7.945, 23.747], [5.52, 2.7, 20.476], [8.973, 7.517, 14.742], [5.777, 6.199, 22.637], [6.891, 4.449, 22.347], [8.362, 7.948, 23.739], [1.353, 9.882, 16.636], [6.772, 2.773, 18.865], [4.368, 0.949, 22.159], [5.791, 7.865, 18.609], [7.215, 6.199, 24.163], [4.408, 9.701, 24.117], [9.474, 8.112, 20.033], [4.366, 7.953, 22.16], [4.316, 7.947, 20.074], [8.364, 0.949, 23.737], [1.643, 0.948, 22.355], [0.53, 9.696, 22.64], [2.974, 6.421, 19.807], [9.331, 4.504, 19.91], [10.781, 0.806, 18.674], [5.777, 2.698, 22.638], [10.795, 2.688, 20.579], [9.075, 9.572, 15.586], [2.219, 4.376, 18.658], [1.641, 4.449, 22.36], [1.968, 6.196, 24.178], [4.411, 6.199, 24.114], [0.6, 7.98, 18.692], [7.216, 9.699, 24.165], [7.033, 8.486, 13.974], [3.034, 9.681, 20.308], [9.613, 4.455, 22.154], [4.364, 4.453, 22.157], [9.656, 6.198, 24.118], [8.364, 6.362, 19.933], [1.643, 7.943, 22.358], [6.894, 9.802, 18.827], [5.777, 9.7, 22.641], [7.353, 6.549, 18.097], [6.769, 10.32, 12.165], [6.893, 7.95, 22.348], [1.0, 4.516, 15.607], [7.736, 10.283, 13.677], [8.674, 3.926, 15.213], [2.23, 6.475, 16.866], [4.027, 9.563, 12.905], [4.568, 8.054, 16.779], [0.448, 6.969, 14.897], [5.297, 1.135, 16.234], [5.733, 9.523, 16.723], [6.619, 0.774, 14.818], [5.105, 4.2, 18.351], [5.715, 8.414, 12.221], [2.79, 1.005, 18.501], [9.315, 1.017, 13.833], [10.095, 3.235, 18.343], [10.01, 3.87, 16.503], [1.381, 6.189, 18.597], [8.167, 6.695, 16.339], [5.445, 1.024, 18.399], [10.364, 0.387, 15.226], [7.934, 1.034, 18.529], [7.792, 4.52, 18.358], [4.121, 3.075, 15.882], [3.339, 8.51, 15.409], [10.525, 2.051, 16.14], [5.384, 4.256, 16.297], [6.553, 2.818, 16.732]]}, "run_times": ["melt and quench of 2 cells with the learned potential PET-MAD, 64 runs (171 atoms): 2,105 to 7,622 s each on 4 vCPUs (AMD EPYC, Intel Xeon).", "r²SCAN relaxation, 127 runs (171 atoms): 131 to 678 s each on 16 vCPUs (AMD EPYC, Intel Xeon).", "HSE06 single point, 4 runs (171 atoms): 549 to 724 s each on 16 vCPUs (AMD EPYC)."]}